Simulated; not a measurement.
{"stack_from_the_bottom_up": "Au(111) | Cu(111)", "subject": "The electrical resistance and the adhesion of a clean, sharp join of two conductors, as at the floor of a via in a chip's wiring.", "series": ["Sharp joins with Au(111) (what changes is the other conductor, and with it the match of the lattices)", "Sharp joins with Cu(111) (what changes is the other conductor, and with it the match of the lattices)"], "method": {"structure": "Plane-wave PAW r²SCAN in our DFT code, at 0 K, with a smooth cutoff centred on 450 eV and no spin–orbit coupling. The slab has 35 atoms and 22 Å², with vacuum beyond it and a dipole correction. Its crystals share one plane lattice, at which each bulk was relaxed along the normal. Each lead's outer planes keep that bulk's spacing, and the upper ones move as one block. The rest was relaxed with 36 k-points in the plane and 0.2 eV of Gaussian smearing, without spin.", "search": "The learned potentials PET-MAD-XS and PET-MAD proposed forms, in 360 relaxations and short anneals. Those varied each crystal's translation and twin, and the number of each lead's atoms at its face (by whole formula units), which come from or go to its bulk. 2 of 2 independent searches ended within 0.01 J/m² of PET-MAD's lowest. r²SCAN relaxed 6 forms, and the lowest that kept both leads' crystals whole is given. The faces, their terminations and orientation, and the repeat were chosen, and not searched. The interfaces were kept sharp, so mixing and reaction weren't tried.", "resistance": "Landauer transmission at zero bias between two semi-infinite perfect crystals, from plane-wave PAW DFT in our DFT code, in r²SCAN, PBEsol, LAK (the meta-GGA of Lebeda, Aschebrock and Kümmel) and PBEsol+SOC (with spin–orbit coupling), all on one structure. The junction's potential comes from a slab of 67 atoms, with about 15 Å or more of each crystal, k-points that span 38 Å or more, a Gaussian smearing of 0.1 eV and no search for lower electronic states. Each crystal's potential comes from a bulk run of its own. The plane waves fade out smoothly around 450 eV in r²SCAN, 360 eV in PBEsol, 570 eV in LAK and 360 eV in PBEsol+SOC. The conductance per area, G, is averaged over the electrons' energies at 300 K, with the atoms at rest, and is summed over 244 inequivalent k-points in r²SCAN, on a fixed mesh of 22×22. With G₁ and G₂ the perfect crystals' ballistic conductances, the specific resistance is 1/G − (1/G₁ + 1/G₂)/2, a formula that takes the arriving electrons' directions to be randomised. 1 fΩ m² is 10⁻¹⁵ Ω m².", "adhesion": "The work of adhesion parts two materials. A bare lead is left with a perfect, pure face, for which any atoms come from or go to its bulk. Each half keeps the stack's plane lattice, and was shaken and relaxed by r²SCAN, with no search for reconstructions. The energies are single points with 80 k-points and 0.15 eV of smearing, extrapolated to none, each with a search for lower electronic states, which tries other magnetic orders in r²SCAN only. PBEsol and RPBE use r²SCAN's structures, scaled evenly to their own mean volume of the two leads."}, "checks_and_errors": {"resistance": "This method missed its lab check. On sharp joins of 27 pairs of elemental metals, the main method differed from the resistances measured in cold, mostly sputtered multilayers by a factor of 1.8 on average, with 16 too high, and several off by over threefold. A magnet counted by a quarter of the sum of its two spins' resistances. Without the 4 pairs that mix most in those samples the mean factor was 1.6. Where two pairs' measurements differ by over 75%, it ordered them rightly 83% of the time. Through a layer of h-BN it was many orders of magnitude under the one measurement, whose transferred sheet may not have been in clean contact. We found no usable measurement for a conducting liner, a residue or a compound's join. As a second code, SIESTA with TBtrans repeated 88 of our smaller junctions in PBEsol, on the same structures and by the same formula. Of those, 53 had a liner or residue, and 81 were drawn at random. It gave no result on 2 more. It hadn't finished 2 more. Our DFT code's whole resistance differed from SIESTA's by a median 1.9%, and by at most 17%.", "adhesion": "Works of adhesion missed our lab check, on 12 similar pairs, nearly all with Cu. Clean cells at 0 K differed from the measurements, most of which were made hot, by 99% of their size on average (10 too high).", "our_tests_of_these_stacks": "In 12 stacks, longer leads with refined k-points moved the resistance by under 4%, but by 9% through graphene. In eight, denser k-points moved the work by under 1%. Relaxing 4 Å more of each lead moved the work by up to 3%, and the resistance by up to 4% in six joins and by 5, 9 and 21% through three crystalline films. In 12 joins drawn at random, a search of twice the effort from another seed found a form over 0.01 J/m² lower once, by 0.02 J/m². Another orientation can change both values far more.", "limits": "A real join is often rough, mixed or contaminated. A small repeat has no widely spaced misfit dislocations, and fixes the crystals' orientation and strain."}, "layers_in_r²SCAN": {"lower Au": {"crystal": "fcc", "surface_cells": 3, "principal_strains_in_the_plane_percent": [0.1, 0.1], "strain_along_the_normal_percent": -0.1}, "upper Cu": {"crystal": "fcc", "surface_cells": 4, "principal_strains_in_the_plane_percent": [-0.1, -0.1], "strain_along_the_normal_percent": 0.0, "least_angle_between_its_closest_rows_and_those_of_the_crystal_below_deg": 30}, "atoms_added_to_the_lower_and_the_upper_lead's_perfect_face": [0, 0]}, "resistance": {"by_method": {"r²SCAN": {"specific_resistance_fOhm_m2": 0.266, "conductance_per_fOhm_m2": 0.764, "perfect_crystal's_ballistic_conductance_per_fOhm_m2": {"lower Au": 0.841, "upper Cu": 1.12}, "percent_of_channels_reflected": {"lower Au": 9.15, "upper Cu": 31.6}, "percent_that_must_reflect_for_want_of_a_channel_at_the_same_wavevector_of_this_cell": {"lower Au": 0.0, "upper Cu": 25.0}, "change_in_the_resistance_on_every_other_k_point_percent": -2.7}, "PBEsol": {"specific_resistance_fOhm_m2": 0.259, "conductance_per_fOhm_m2": 0.7668, "perfect_crystal's_ballistic_conductance_per_fOhm_m2": {"lower Au": 0.838, "upper Cu": 1.11}, "percent_of_channels_reflected": {"lower Au": 8.49, "upper Cu": 31.2}, "percent_that_must_reflect_for_want_of_a_channel_at_the_same_wavevector_of_this_cell": {"lower Au": 0.0, "upper Cu": 25.0}, "change_in_the_resistance_on_every_other_k_point_percent": -1.6}, "LAK": {"specific_resistance_fOhm_m2": 0.279, "conductance_per_fOhm_m2": 0.7593, "perfect_crystal's_ballistic_conductance_per_fOhm_m2": {"lower Au": 0.849, "upper Cu": 1.11}, "percent_of_channels_reflected": {"lower Au": 10.5, "upper Cu": 31.8}, "percent_that_must_reflect_for_want_of_a_channel_at_the_same_wavevector_of_this_cell": {"lower Au": 0.0, "upper Cu": 24.0}, "change_in_the_resistance_on_every_other_k_point_percent": -5.1}, "PBEsol+SOC": {"specific_resistance_fOhm_m2": 0.262, "conductance_per_fOhm_m2": 0.767, "perfect_crystal's_ballistic_conductance_per_fOhm_m2": {"lower Au": 0.843, "upper Cu": 1.11}, "percent_of_channels_reflected": {"lower Au": 8.96, "upper Cu": 31.2}, "percent_that_must_reflect_for_want_of_a_channel_at_the_same_wavevector_of_this_cell": {"lower Au": 0.0, "upper Cu": 24.0}, "change_in_the_resistance_on_every_other_k_point_percent": -2.3}}, "range_across_methods_as_percent_of_their_mean": 7.5, "what_it_adds_to_a_via_of_10_by_10_nm_in_r²SCAN_ohm": 2.66, "specific_resistance_if_the_join_scattered_every_electron_at_random_from_r²SCAN's_leads_fOhm_m2": 1.04}, "adhesion": {"lower Au | upper Cu": {"work_of_adhesion_J_m2": {"r²SCAN": 2.23, "PBEsol": 2.4, "RPBE": 1.48}, "work_functions_of_the_parted_faces_in_r²SCAN_eV": {"lower half": 5.19, "upper half": 4.85}}}, "other_low_forms": [{"r²SCAN_energy_over_the_given_form_J_m2": 0.014, "r²SCAN_specific_resistance_fOhm_m2": 0.303}], "bonds_and_charges_in_r²SCAN": {"lower Au | upper Cu": {"spacing_of_the_two_first_layers_A": 2.33, "their_ranges_of_heights_A": [0.14, 0.13], "pairs_of_the_two_materials": {"Au-Cu": {"shortest_A": 2.51, "within_3.22_A": {"per_nm2": 31.6, "mean_A": 2.66}}}, "atoms_at_the_interface": {"lower Au": {"Au": {"atoms": 3, "mean_bader_charge_e": -0.11}}, "upper Cu": {"Cu": {"atoms": 4, "mean_bader_charge_e": 0.08}}}}, "the leads' deeper relaxed planes": {"lower Au": {"Au": {"atoms": 6, "mean_bader_charge_e": 0.0}}, "upper Cu": {"Cu": {"atoms": 8, "mean_bader_charge_e": 0.01}}}, "net_bader_charge_e_per_nm2": {"lower Au": -1.6, "upper Cu": 1.6}}, "structure": {"about": "The relaxed slab. Its first 6 atoms and its next 8 are perfect crystal, which the lower and the upper lead continue.", "cell_A": [[5.0542, 0.0, 0.0], [-2.5271, 4.377, 0.0], [0.0, 0.0, 34.0]], "atoms_A": [["Au", -0.842, 1.459, 8.88], ["Au", 1.685, 0.0, 8.88], ["Au", 1.685, 2.918, 8.88], ["Au", -1.685, 2.918, 6.5], ["Au", 0.842, 1.459, 6.5], ["Au", 3.369, 0.0, 6.5], ["Cu", 2.947, 2.208, 24.538], ["Cu", 0.42, 2.208, 24.538], ["Cu", 1.684, 0.019, 24.538], ["Cu", 4.211, 0.019, 24.538], ["Cu", -0.843, 2.937, 26.603], ["Cu", 1.684, 2.937, 26.603], ["Cu", 2.947, 0.749, 26.603], ["Cu", 0.42, 0.749, 26.603], ["Au", -0.842, 1.458, 16.08], ["Au", 1.685, -0.002, 15.944], ["Au", 1.685, 2.916, 16.077], ["Au", 3.372, 2.901, 13.623], ["Au", 0.845, 1.474, 13.623], ["Au", 3.399, -0.001, 13.625], ["Au", 0.016, -0.001, 11.245], ["Au", 0.013, 2.919, 11.244], ["Au", 2.54, 1.456, 11.244], ["Cu", 4.214, 0.002, 18.328], ["Cu", 1.685, 0.002, 18.458], ["Cu", 0.419, 2.191, 18.328], ["Cu", 2.947, 2.188, 18.328], ["Cu", 0.411, 0.738, 20.425], ["Cu", 2.958, 0.737, 20.426], ["Cu", 1.684, 2.92, 20.386], ["Cu", -0.844, 2.909, 20.425], ["Cu", 1.684, 1.475, 22.478], ["Cu", -0.843, 1.472, 22.491], ["Cu", -2.11, 3.659, 22.478], ["Cu", 0.423, 3.659, 22.478]]}, "run_times": ["r²SCAN relaxation of a bulk crystal, in our DFT code, 2 runs (1 atoms): 5 to 7 s each on 8 vCPUs (AMD EPYC).", "r²SCAN relaxation of the bulk crystals on their common plane lattice, in our DFT code (1 atoms): 23 s on 16 vCPUs (Intel Xeon).", "search for the stack's forms with the learned potentials PET-MAD-XS and PET-MAD, 2 runs (35 atoms): 162 to 256 s each on 16 vCPUs (AMD EPYC).", "r²SCAN relaxation of the stack, in our DFT code, 6 runs (35 atoms): 102 to 349 s each on 16 vCPUs (AMD EPYC, Intel Xeon).", "r²SCAN single point, in our DFT code, 4 runs (15 to 35 atoms): 129 to 494 s each on 16 vCPUs (AMD EPYC, Intel Xeon).", "r²SCAN relaxation of one of the parted halves, in our DFT code, 2 runs (15 to 20 atoms): 22 to 47 s each on 16 vCPUs (AMD EPYC, Intel Xeon).", "PBEsol relaxation of a bulk crystal, in our DFT code, 2 runs (1 atoms): 5 to 6 s each on 8 vCPUs (AMD EPYC).", "PBEsol single point, in our DFT code, 3 runs (15 to 35 atoms): 109 to 132 s each on 16 vCPUs (AMD EPYC, Intel Xeon).", "RPBE relaxation of a bulk crystal, in our DFT code, 2 runs (1 atoms): 5 to 6 s each on 8 vCPUs (AMD EPYC).", "RPBE single point, in our DFT code, 3 runs (15 to 35 atoms): 46 to 193 s each on 16 vCPUs (AMD EPYC).", "r²SCAN transmission in our DFT code, 2 runs (67 atoms): 439 to 1,039 s each on 16 vCPUs (AMD EPYC, Intel Xeon).", "PBEsol transmission in our DFT code (67 atoms): 3,469 s on 16 vCPUs (Intel Xeon).", "LAK transmission in our DFT code (67 atoms): 628 s on 16 vCPUs (AMD EPYC).", "PBEsol+SOC transmission in our DFT code (67 atoms): 2,237 s on 32 vCPUs (Intel Xeon)."]}